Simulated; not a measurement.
{"formula": "BaSrRu2Si2", "space_group": "P4mm", "property": "relaxed structure and formation energy", "method": {"name": "r²SCAN+rVV10", "program": "dft", "known_error": "On layered crystals in our tests, it missed measured formation enthalpies by 0.08 eV per atom and volumes by 1.9% on average. Its competing phases and elements may have used any of our builds. Put on one zero, their energies agreed within 0.13 meV per atom in nine of ten, but about one magnetic run in fifty ended in another state."}, "notes": ["A learned potential took the relaxation's first steps, and DFT finished it. No distortion of lower symmetry was looked for, except any that an order of spins or orbitals brings, so the crystal may be unstable against one.", "In our tests the cohesive energies of 22 transition metals missed by 0.4 eV per atom on average, and a compound carries its elements' errors in proportion.", "The states at the Fermi level are averaged over about 0.1 eV.", "A label such as Si1 counts that element's sites, in the structure's order."], "structure": {"cell": {"a": 4.258, "c": 8.87}, "sites": [["Ba", "1a", 0, 0, 0], ["Sr", "1b", 0.5, 0.5, 0.4244], ["Ru", "2c", 0.5, 0, 0.6985], ["Si", "1a", 0, 0, 0.5831], ["Si", "1b", 0.5, 0.5, 0.8149]], "relaxed_in": "r²SCAN+rVV10", "before_relaxation": {"source": "a calculated one from the Open Quantum Materials Database", "space_group": "P4mm", "cell": {"a": 4.319, "c": 8.249}, "sites": [["Ba", "1a", 0, 0, 0], ["Sr", "1b", 0.5, 0.5, 0.3957], ["Ru", "2c", 0.5, 0, 0.6822], ["Si", "1a", 0, 0, 0.5547], ["Si", "1b", 0.5, 0.5, 0.8124]]}}, "values": {"formation_energy_eV_per_atom": -0.616, "cohesive_energy_eV_per_atom": 5.15, "band_gap_eV": 0.0, "states_at_fermi_level_per_eV_per_atom": 0.42, "unenhanced_sommerfeld_coefficient_mJ_per_K2_per_mol_of_atoms": 0.99, "density_g_per_cm3": 4.99, "volume_Å3_per_atom": 26.8, "magnetic_order": "ferrimagnetic", "kind_of_order_is_decided_in_this_method": false, "net_moment_μB_per_formula_unit": 0.11, "dimensions_of_bonding": 2, "is_polar": true, "nearest_neighbours_Å": {"Ru–Si": 2.36, "Sr–Ru": 3.23, "Ba–Ru": 3.42}, "neighbours": {"Ba": "4 Ru at 3.42 Å, 5 Si (4 at 3.43 and 1 at 3.70 Å) and 4 Ba at 4.26 Å", "Sr": "4 Ru at 3.23 Å and 4 Si at 3.32 Å [1 more Si at 3.46 Å]", "Ru": "4 Si (2 at 2.36 and 2 at 2.37 Å), 4 Ru at 3.01 Å, 2 Sr at 3.23 Å and 2 Ba at 3.42 Å", "Si1": "4 Ru at 2.36 Å and 4 Sr at 3.32 Å", "Si2": "4 Ru at 2.37 Å and 4 Ba at 3.43 Å"}, "shortest_distances_of_other_pairs_Å": {"Si–Si": 3.65}, "energy_above_hull_meV_per_atom": null}, "notes_on_the_results": {"notes": ["The energy above the hull has no value, since the competing phases weren't searched for spins that no one atom holds, which could lower them too. Nor were the elements, so the formation energy may be too low.", "The strongest bonds, judged by their lengths, form layers, and the shortest contact between those is Ba–Sr at 4.82 Å.", "The formation energy is relative to bcc Ba, fcc Sr (ferromagnetic in r²SCAN+rVV10, unlike the real metal; the moments lower that metal by about 8 meV per Sr atom), hcp Ru and diamond Si.", "The magnetic order is undecided, since the lowest states are too close to rank with confidence. The spin density's absolute value adds up to 0.62 μB per formula unit, and the moments within atomic spheres, without their signs, to 0.15. Before it's relaxed, this state lies 1.7 meV per atom below the one without spin, and 1.8 on a finer k-mesh. DFT often gives a metal weak moments that the real one lacks, so this one's may not be real.", "The lowest antiferromagnetic state lies 0.3 meV per atom above this one, with the full k-points and before either is relaxed."]}, "run_times": {"relaxation_and_ground_state": ["The learned potential PET-MAD, first guess at the structure, which DFT may not use (6 atoms): 16 s on 4 vCPUs (AMD EPYC).", "r²SCAN+rVV10 single point, 24 runs: from 8 s (6 atoms, 128 k-points, light settings) to 3.8 min (12 atoms, 256 k-points, spin-polarised) on 4 vCPUs, summing to 22 min.", "r²SCAN+rVV10 relaxation, 3 runs (6 atoms): from 30 s (294 k-points, 9 steps) to 2.2 min (512 k-points, spin-polarised, 5 steps) on 4 vCPUs, summing to 3.2 min.", "r²SCAN+rVV10 relaxation (6 atoms, 512 k-points, 6 steps): 15 s on 16 vCPUs (AMD EPYC).", "r²SCAN+rVV10 single point (12 atoms, 64 k-points, spin-polarised, light settings): 55 s on 4 vCPUs (Intel Xeon).", "r²SCAN+rVV10 single point with band energies (6 atoms, 512 k-points, bands at 144 k-points, spin-polarised): 1.8 min on 4 vCPUs (Intel Xeon).", "Together these used 1.9 vCPU-hours."]}}